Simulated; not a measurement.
{"formula": "Cu2SiTe2Se", "space_group": "Cmc2_1", "property": "Seebeck coefficient against doping and temperature", "of": {"carriers": "electrons"}, "method": {"name": "Boltzmann equation at a constant relaxation time, on r²SCAN's bands with spin–orbit coupling", "program": "The DFT code and BoltzTraP2 26.3.1", "known_error": "In our tests on 18 doped crystals with gaps under 1 eV in r²SCAN, it missed 76 measured coefficients by 24 μV/K in the median, and nine in ten by under 100."}, "notes": ["BoltzTraP2 interpolated the bands from 312 k-points that symmetry leaves distinct, and misses further points near the edges by about 1 meV.", "The undoped values hang on the gap, and the coefficient above all on the assumption that electrons and holes have the same relaxation time. At 300 K they hold only for a perfect crystal, since a real one's defects can outnumber so few carriers.", "Each mass is that of one parabolic band with as many electrons and the same conductivity or Seebeck coefficient. Those are of the electrons alone, and count the undoped crystal's own among them.", "The values without an axis are for grains of all orientations side by side.", "While one sign of carrier conducts, the coefficient depends on how the relaxation time changes with energy, and not on its length. The second set of values has scattering in proportion to the density of states, which in doped crystals missed measurements by more, nearly always falling short, and sometimes had the wrong sign.", "The highest power factor is sought among the dopings of 10¹⁷ to 10²¹ per cm³ that give the coefficient the carriers' own sign, and leave the Fermi level within 0.5 eV of the gap.", "Doping only moves the Fermi level in the static crystal's bands, which is crude at 10²¹ per cm³. Phonon drag and polarons are left out, and whether the crystal can be so doped or so heated isn't calculated.", "The remaining notes are on the crystal's structure and ground state.", "r²SCAN puts Cu's and Ag's filled d levels too high, so such a compound's gap is typically 0.6 to 1.1 eV too narrow, and can close."], "caution": "Some of these results are doubtful; see the notes after them.", "structure": {"cell": {"a": 12.328, "b": 7.022, "c": 6.695}, "sites": [["Cu", "8b", 0.1559, 0.1746, 0], ["Si", "4a", 0, 0.3454, 0.4967], ["Te", "8b", 0.1651, 0.1727, 0.3803], ["Se", "4a", 0, 0.34, 0.8654]], "relaxed_in": "r²SCAN", "starting_structure": "a calculated one from the Alexandria database"}, "values": {"net_doping_per_cm3": [1e+18, 1e+19, 1e+20, 1e+21], "seebeck_coefficient_microvolt_per_K": {"300 K": [-513, -318, -144, -41], "600 K": [-281, -405, -228, -78], "900 K": [-84, -194, -270, -109]}, "seebeck_coefficient_with_scattering_by_density_of_states_microvolt_per_K": {"300 K": [-434, -243, -88, 2], "600 K": [-323, -334, -156, -16], "900 K": [-140, -208, -200, -44]}, "seebeck_coefficient_by_axis_microvolt_per_K": {"a": {"300 K": [-515, -320, -142, -32], "600 K": [-267, -397, -220, -65], "900 K": [-89, -192, -258, -95]}, "b": {"300 K": [-511, -317, -145, -47], "600 K": [-270, -407, -232, -79], "900 K": [-70, -183, -270, -104]}, "c": {"300 K": [-512, -318, -146, -42], "600 K": [-298, -408, -232, -84], "900 K": [-91, -202, -278, -121]}}, "conductivity_over_relaxation_time_1e18_per_ohm_m_s": {"300 K": [0.054, 0.54, 5.1, 34], "600 K": [0.11, 0.46, 4.3, 30], "900 K": [0.78, 0.88, 3.6, 26]}, "conductivity_over_relaxation_time_by_axis_1e18_per_ohm_m_s": {"a": {"300 K": [0.045, 0.45, 4.3, 25], "600 K": [0.09, 0.38, 3.5, 22], "900 K": [0.6, 0.69, 2.8, 18]}, "b": {"300 K": [0.051, 0.5, 4.7, 34], "600 K": [0.1, 0.44, 4.1, 30], "900 K": [0.76, 0.85, 3.4, 25]}, "c": {"300 K": [0.067, 0.67, 6.3, 43], "600 K": [0.13, 0.58, 5.4, 39], "900 K": [0.97, 1.1, 4.6, 34]}}, "undoped_seebeck_coefficient_microvolt_per_K": {"300 K": -175, "600 K": -113, "900 K": -69}, "undoped_seebeck_coefficient_with_scattering_by_density_of_states_microvolt_per_K": {"300 K": -395, "600 K": -219, "900 K": -130}, "undoped_seebeck_coefficient_by_axis_microvolt_per_K": {"a": {"300 K": -63, "600 K": -101, "900 K": -75}, "b": {"300 K": -153, "600 K": -98, "900 K": -55}, "c": {"300 K": -286, "600 K": -134, "900 K": -76}}, "undoped_conductivity_over_relaxation_time_1e18_per_ohm_m_s": {"300 K": 0.00031, "600 K": 0.094, "900 K": 0.77}, "undoped_conductivity_over_relaxation_time_by_axis_1e18_per_ohm_m_s": {"a": {"300 K": 0.00028, "600 K": 0.079, "900 K": 0.6}, "b": {"300 K": 0.00029, "600 K": 0.09, "900 K": 0.75}, "c": {"300 K": 0.00034, "600 K": 0.11, "900 K": 0.96}}, "undoped_carriers_of_each_sign_per_cm3": {"300 K": 3300000000000000.0, "600 K": 1.2e+18, "900 K": 1.3e+19}, "fermi_level_above_the_conduction_band_bottom_eV": {"300 K": [-0.08, -0.02, 0.06, 0.23], "600 K": [-0.2, -0.11, 0.02, 0.21], "900 K": [-0.22, -0.19, -0.05, 0.18]}, "conductivity_mass_in_electron_masses": {"300 K": [0.52, 0.52, 0.55, 0.83], "600 K": [0.62, 0.62, 0.65, 0.94], "900 K": [0.78, 0.78, 0.81, 1.1]}, "seebeck_mass_in_electron_masses": {"300 K": [1.2, 1.2, 1.2, 1.4], "600 K": [1.3, 1.3, 1.3, 1.4], "900 K": [1.3, 1.3, 1.4, 1.3]}, "highest_power_factor_over_relaxation_time_1e10_W_per_m_K2_s": {"300 K": 11, "600 K": 26, "900 K": 37}, "doping_at_that_power_factor_per_cm3": {"300 K": 1e+20, "600 K": 3e+20, "900 K": 4e+20}, "seebeck_coefficient_at_that_power_factor_microvolt_per_K": {"300 K": -130, "600 K": -153, "900 K": -170}, "gap_of_these_bands_eV": 0.48}, "ground_state": {"method": "r²SCAN", "program": "dft", "energy_above_hull_meV_per_atom": 65, "magnetic_order": "none"}, "notes_on_the_results": {"notes": ["The undoped crystal's own electrons and holes change the coefficient by 10 μV/K or more up to 10¹⁹ per cm³ at 600 K and up to 10²⁰ at 900 K, and the second set's often at heavier doping and lower temperature too. Those values hang on the gap, and on giving electrons and holes the same relaxation time. r²SCAN usually makes a gap too narrow. HSE06 gives these bands a gap of 0.94 eV.", "The bands have a gap of 0.48 eV, against a gap of 0.49 eV without spin–orbit coupling.", "Within 0.3 eV of their bottom, the conduction bands have minima at a point near k = (1, 0.33, 0.23) (4 valleys, in one spin–orbit branch), at a point near k = (0.02, 0.65, 0.23) (4 valleys, in one spin–orbit branch, 0.02 eV higher) and at Γ (one valley, 0.12 eV higher). Here k is in the reciprocal axes of the conventional cell. Valleys with a barrier of under 15 meV between them count as one. Where the coupling parts the spins, a valley that is named for a point may lie beside it."]}, "run_times": {"this_property": ["r²SCAN+SOC single point with band energies, 4 runs (12 atoms, 72 k-points): from 31 s (bands at 17 k-points) to 1.8 min (bands at 156 k-points) on 16 vCPUs (AMD EPYC), summing to 4.5 min.", "BoltzTraP2, band interpolation and Boltzmann transport (12 atoms, 18 bands, 312 irreducible k-points): 15 s on 4 vCPUs (AMD EPYC).", "BoltzTraP2, band interpolation and search for valleys (12 atoms, 18 bands, 312 irreducible k-points): 10 s on 4 vCPUs (AMD EPYC).", "Together these used 74 vCPU-minutes."]}}